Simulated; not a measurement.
{"formula": "Pd2AuZn4", "space_group": "I4/mmm", "property": "orbital make-up of the electronic states", "method": {"name": "r²SCAN, with Löwdin's projections of the states", "program": "our DFT code", "known_error": "In our tests on 61 crystals, our DFT code and VASP agreed within 0.05 eV on a centre and 1 point on a share nine times in ten, but another choice of orbitals often changes a share by 10 to 60% of itself, and typically moves a centre by 0.1 eV, or by 0.3 for an early metal's d and 0.7 for a metal's p."}, "notes": ["Our DFT code projects the states on free atoms' orbitals, made orthogonal by Löwdin's method, and our own script averages over energy, so counts and shares are approximate.", "A shell's centre is the mean energy of the middle 80% of its filled states, over all its element's atoms, and its marks are the means around their 10% and 90% points. Its count includes its share of the bonds, so a formally empty shell has one too.", "In our tests against measurement (in arXiv:1505.05245 and arXiv:2007.11150), r²SCAN put the d states of Zn and Cd 1.6 to 3.2 eV too high.", "Energies are from the Fermi level, and states are counted down to −12 eV, or −17 for Zn 3d. A shell may have gaps between its marks, so its centre is a mean and needn't be a level. Weight in a distant band can pull a mark far out, and the centre too.", "Densities of states are of both spins, and are converged to about 5%, except beside narrow peaks and in dips. Those at the Fermi level are averaged over about 0.1 eV, so beside a steep edge they take in its tail.", "These states are calculated without spin–orbit coupling, which would split Au 5d."], "caution": "Some of these results are doubtful; see the notes after them.", "values": {"filled_shells": {"Pd 4d": {"electrons_per_atom": 9.6, "centre_eV": -3.44, "lower_mark_eV": -5.6, "upper_mark_eV": -2.3}, "Au 5d": {"electrons_per_atom": 9.8, "centre_eV": -5.57, "lower_mark_eV": -7.6, "upper_mark_eV": -3.7}, "Zn 3d": {"electrons_per_atom": 10.0, "centre_eV": -7.66, "lower_mark_eV": -8.1, "upper_mark_eV": -6.8}}, "states_at_the_fermi_level_per_eV_per_atom": 0.28, "mean_states_per_eV_per_atom_in_ranges_from_the_fermi_level": {"−1.5 to 0 eV": 0.29, "−0.3 to 0 eV": 0.25, "0 to 0.3 eV": 0.3, "0 to 1.5 eV": 0.31}, "shares_at_the_fermi_level_percent": {"Pd 4d": 14, "Au 5d": 4, "Zn 3d": 1, "the rest": 82}, "states_at_the_fermi_level_per_eV_per_atom_of_its_element": {"Pd 4d": 0.13, "Au 5d": 0.07, "Zn 3d": 0.006}}, "structure": {"cell": {"a": 6.117, "c": 5.914}, "sites": [["Pd", "4c", 0, 0.5, 0], ["Au", "2a", 0, 0, 0], ["Zn", "8f", 0.25, 0.25, 0.25]], "relaxed_in": "r²SCAN", "starting_structure": "a calculated one from the Alexandria database"}, "ground_state": {"method": "r²SCAN", "program": "our DFT code", "energy_above_hull_meV_per_atom": 59, "magnetic_order": "none"}, "notes_on_the_results": {"notes": ["Within 1.5 eV of the Fermi level the density of states, per eV and atom and averaged over about 0.1 eV, is highest (0.42) at −0.70 eV. Within 1.5 eV of the Fermi level it is lowest (0.22) at −0.35 eV.", "The rest of the states lies in shells that aren't named, such as most elements' outer s, or in no orbital, as between the atoms. At the Fermi level it is so large that the named shells are a poor description. Most metals' empty p shells aren't projected on, so their neighbours' counts and shares take in part of that weight."]}, "run_times": {"this_property": ["Our DFT code, r²SCAN single point with density of states (7 atoms, 8×8×8 k-mesh, 16×16×16 k-mesh for the density of states): 9 s on 16 vCPUs (AMD EPYC)."]}}